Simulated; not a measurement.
{"formula": "SrNiIn5", "space_group": "P4/mmm", "property": "plasma frequency and Fermi velocity", "method": {"name": "r²SCAN", "program": "The DFT code and BoltzTraP2 26.3.1", "known_error": "In our tests on 28 metals, its plasma frequencies missed the measured ones by 13% in the median and were mostly too high, most of all in the magnets Fe and FeSn, at 1.7 and 2.6 times the measured."}, "notes": ["BoltzTraP2 interpolated the bands from 784 irreducible k-points. The sums over the Fermi surface are at 300 K, without spin–orbit coupling. The plasma frequency is Drude's, unscreened. All electrons are taken to have one mean free path λ, which isn't calculated. Correlations that make electrons heavier are left out."], "structure": {"cell": {"a": 4.676, "c": 7.666}, "sites": [["Sr", "1a", 0, 0, 0], ["Ni", "1b", 0, 0, 0.5], ["In", "1c", 0.5, 0.5, 0], ["In", "4i", 0, 0.5, 0.3109]], "relaxed_in": "r²SCAN", "starting_structure": "a calculated one from the Alexandria database"}, "values": {"plasma_frequency_eV": 5.45, "rms_fermi_velocity_1e5_m_per_s": 8.59, "resistivity_times_mean_free_path_1e-16_ohm_m2": 15.1, "lowest_plasma_frequency_eV": 4.83, "highest_plasma_frequency_eV": 5.74, "resistivity_times_mean_free_path_along_best_axis_1e-16_ohm_m2": 13.7, "resistivity_times_mean_free_path_along_worst_axis_1e-16_ohm_m2": 18.9}, "ground_state": {"method": "r²SCAN", "program": "dft", "energy_above_hull_meV_per_atom": 63, "magnetic_order": "none"}, "notes_on_the_results": {"notes": ["The plasma frequency is 5.74 eV in the ab plane and 4.83 along c, with a root mean square of 5.45. On their own k-mesh, these sums have 0.37 states per eV and atom at the Fermi level.", "The resistivity times λ is 13.7 × 10⁻¹⁶ Ω m² in the ab plane and 18.9 along c, with a harmonic mean of 15.1."]}, "run_times": {"this_property": ["r²SCAN single point with band energies, 2 runs (7 atoms, 294 k-points): 11 s (bands at 54 k-points) and 12 s (bands at 126 k-points) on 4 vCPUs (AMD EPYC).", "r²SCAN single point with band energies, 5 runs (7 atoms, 294 k-points): from 7 s (bands at 300 k-points) to 13 s (bands at 784 k-points) on 16 vCPUs (AMD EPYC), summing to 48 s.", "BoltzTraP2, band interpolation and Boltzmann transport, 4 runs (7 atoms, 5 bands): from 10 s (300 irreducible k-points) to 12 s (784 irreducible k-points) on 4 vCPUs (Intel Xeon), summing to 45 s.", "Together these used 17 vCPU-minutes."]}}